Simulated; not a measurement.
{"series": "Si(CH3)2(OC(CH3)(CHC(CH3)(O)))* → Si(CH3)(OC(CH3)(CHC(CH3)(O)))* + CH3*, on the clean faces of conductors", "what_changes": "the face", "about": "These values are gathered from the members' own records, and the series may have further members that aren't given here. A pair of members is compared in the methods that have both. The methods disagree on it if two put it in opposite orders, each by more than any stated margin, and it's otherwise too close to tell if one is within that margin. Signs are counted likewise. A percentage is null where the mean size is within the margin. Agreement between methods doesn't show that they're right.", "quantities": [{"quantity": "the reaction's energy, in eV", "methods_and_checks": ["Plane-wave PAW DFT. rev-vdW-DF2 made the structures and vibrations, from starts that learned potentials proposed, and r²SCAN+rVV10, optB88-vdW and RPBE are single points on those structures. optB88-vdW is close kin to rev-vdW-DF2, so their agreement shows little, and RPBE has no dispersion, so it binds large fragments too weakly. A star marks what is adsorbed. Each fragment is alone in its cell on a clean face, where a film that grows is crowded and rough. Energies are electronic, with no zero-point energy unless they say so. Against 9 binding energies of H, O and small molecules on Ru, Rh and Ir, derived from measurements, the mean absolute error was 0.33 eV (29% of the mean size) in rev-vdW-DF2, 0.49 (43%) in r²SCAN+rVV10, 0.33 (29%) in optB88-vdW and 0.29 (25%) in RPBE. In rev-vdW-DF2, all of them were too strong. RPBE's error is mostly that of NH₃ and two alkanes, which it binds too weakly or not at all. In rev-vdW-DF2, 7 differences between them of over 0.2 eV (0.61 on average) were 25% off, and 100% had the right sign. So rev-vdW-DF2 missed our pass mark (0.2 eV and 25%, with differences under 50% off and 85% right in sign). Trends between faces are barely tested. No measured case had a halogen, a precursor or a large ligand, or was on Mo or a compound."], "members": [{"member": "Co(0001)", "note": "Si(CH3)2(OC(CH3)(CHC(CH3)(O)))* changes the cell's moment by -1.7 μB in rev-vdW-DF2, but by +0.3 in r²SCAN+rVV10, so their magnetic states may differ.", "rev-vdW-DF2": -0.27, "r²SCAN+rVV10": -0.17, "optB88-vdW": -0.06, "RPBE": 0.01}, {"member": "Cu(111)", "rev-vdW-DF2": 0.88, "r²SCAN+rVV10": 0.75, "optB88-vdW": 0.96, "RPBE": 1.08}, {"member": "Ir(111)", "rev-vdW-DF2": -0.39, "r²SCAN+rVV10": -0.45, "optB88-vdW": -0.3, "RPBE": -0.37}, {"member": "Mo(110)", "rev-vdW-DF2": -0.39, "r²SCAN+rVV10": -0.47, "optB88-vdW": -0.31, "RPBE": -0.35}, {"member": "Ni(111)", "rev-vdW-DF2": -0.18, "r²SCAN+rVV10": -0.21, "optB88-vdW": -0.07, "RPBE": 0.02}, {"member": "Pt(111)", "rev-vdW-DF2": -0.55, "r²SCAN+rVV10": -0.67, "optB88-vdW": -0.45, "RPBE": -0.49}, {"member": "Ru(0001)", "rev-vdW-DF2": -0.45, "r²SCAN+rVV10": -0.48, "optB88-vdW": -0.34, "RPBE": -0.37}], "agreement": {"margin": 0.05, "all methods but RPBE": {"on_each_member's_sign": {"agree": 7, "disagree": 0}, "on_each_pair's_order": {"agree": 17, "disagree": 0, "too_close_to_tell": 4}}, "all methods": {"on_each_member's_sign": {"agree": 5, "disagree": 0, "too_close_to_tell": 2}, "on_each_pair's_order": {"agree": 17, "disagree": 0, "too_close_to_tell": 4}}, "r²SCAN+rVV10 against rev-vdW-DF2": {"on_each_member's_sign": {"agree": 7, "disagree": 0}, "on_each_pair's_order": {"agree": 17, "disagree": 0, "too_close_to_tell": 4}, "mean_difference": -0.05, "mean_absolute_difference_as_percent_of_the_mean_size": 17.7, "mean_absolute_difference_in_changes_between_members_as_percent_of_their_mean_size": 18.6}, "optB88-vdW against rev-vdW-DF2": {"on_each_member's_sign": {"agree": 7, "disagree": 0}, "on_each_pair's_order": {"agree": 17, "disagree": 0, "too_close_to_tell": 4}, "mean_difference": 0.111, "mean_absolute_difference_as_percent_of_the_mean_size": 25.1, "mean_absolute_difference_in_changes_between_members_as_percent_of_their_mean_size": 9.5}, "RPBE against rev-vdW-DF2": {"on_each_member's_sign": {"agree": 5, "disagree": 0, "too_close_to_tell": 2}, "on_each_pair's_order": {"agree": 17, "disagree": 0, "too_close_to_tell": 4}, "mean_difference": 0.126, "mean_absolute_difference_as_percent_of_the_mean_size": 28.3, "mean_absolute_difference_in_changes_between_members_as_percent_of_their_mean_size": 25.1}}}, {"quantity": "the barrier, as the rise from the reactants to the highest of them, the top and the products, in eV", "methods_and_checks": ["Plane-wave PAW DFT. rev-vdW-DF2 made the structures and vibrations, from starts that learned potentials proposed, and r²SCAN+rVV10, optB88-vdW and RPBE are single points on those structures. optB88-vdW is close kin to rev-vdW-DF2, so their agreement shows little, and RPBE has no dispersion, so it binds large fragments too weakly. A star marks what is adsorbed. Each fragment is alone in its cell on a clean face, where a film that grows is crowded and rough. Energies are electronic, with no zero-point energy unless they say so. Against 15 barriers of small molecules on Ru, Rh, Ir and NiAl, derived from measurements (three are those of functionals that match molecular beams, one of them RPBE), the mean absolute error was 0.41 eV (46% of the mean size) in rev-vdW-DF2, 0.50 (55%) in r²SCAN+rVV10, 0.35 (39%) in optB88-vdW and 0.16 (18%) in RPBE. On average rev-vdW-DF2 put the 7 from the gas 0.56 eV (77%) too low, the 5 splittings on the surface 0.29 eV (31%) too low and the 3 recombinations 0.28 eV (22%) too high. In rev-vdW-DF2, 29 differences between them of over 0.2 eV (0.87 on average) were 58% off, and 86% had the right sign. So rev-vdW-DF2 missed our pass mark (0.2 eV and 25%, with differences under 50% off and 85% right in sign). RPBE met it. Trends between faces are barely tested. No measured case had a halogen, a precursor or a large ligand, or was on Mo or a silicide."], "members": [{"member": "Co(0001)", "note": "Si(CH3)2(OC(CH3)(CHC(CH3)(O)))* changes the cell's moment by -1.7 μB in rev-vdW-DF2, but by +0.3 in r²SCAN+rVV10, so their magnetic states may differ. The top changes the cell's moment by -2.8 μB in rev-vdW-DF2, but by -0.1 in r²SCAN+rVV10, so their magnetic states may differ.", "rev-vdW-DF2": 0.53, "r²SCAN+rVV10": 0.79, "optB88-vdW": 0.66, "RPBE": 0.8}, {"member": "Cu(111)", "rev-vdW-DF2": 1.18, "r²SCAN+rVV10": 1.17, "optB88-vdW": 1.24, "RPBE": 1.39}, {"member": "Ir(111)", "rev-vdW-DF2": 0.27, "r²SCAN+rVV10": 0.15, "optB88-vdW": 0.42, "RPBE": 0.49}, {"member": "Mo(110)", "rev-vdW-DF2": 0.45, "r²SCAN+rVV10": 0.46, "optB88-vdW": 0.5, "RPBE": 0.56}, {"member": "Ni(111)", "rev-vdW-DF2": 0.42, "r²SCAN+rVV10": 0.36, "optB88-vdW": 0.52, "RPBE": 0.65}, {"member": "Pt(111)", "rev-vdW-DF2": 0.44, "r²SCAN+rVV10": 0.4, "optB88-vdW": 0.56, "RPBE": 0.57}, {"member": "Ru(0001)", "rev-vdW-DF2": 0.27, "r²SCAN+rVV10": 0.28, "optB88-vdW": 0.29, "RPBE": 0.28}], "agreement": {"margin": 0.05, "all methods but RPBE": {"on_each_member's_sign": {"agree": 7, "disagree": 0}, "on_each_pair's_order": {"agree": 17, "disagree": 2, "too_close_to_tell": 2}}, "all methods": {"on_each_member's_sign": {"agree": 7, "disagree": 0}, "on_each_pair's_order": {"agree": 17, "disagree": 3, "too_close_to_tell": 1}}, "r²SCAN+rVV10 against rev-vdW-DF2": {"on_each_member's_sign": {"agree": 7, "disagree": 0}, "on_each_pair's_order": {"agree": 17, "disagree": 0, "too_close_to_tell": 4}, "mean_difference": 0.00714, "mean_absolute_difference_as_percent_of_the_mean_size": 14.3, "mean_absolute_difference_in_changes_between_members_as_percent_of_their_mean_size": 40.5}, "optB88-vdW against rev-vdW-DF2": {"on_each_member's_sign": {"agree": 7, "disagree": 0}, "on_each_pair's_order": {"agree": 17, "disagree": 0, "too_close_to_tell": 4}, "mean_difference": 0.09, "mean_absolute_difference_as_percent_of_the_mean_size": 17.7, "mean_absolute_difference_in_changes_between_members_as_percent_of_their_mean_size": 18.6}, "RPBE against rev-vdW-DF2": {"on_each_member's_sign": {"agree": 7, "disagree": 0}, "on_each_pair's_order": {"agree": 17, "disagree": 0, "too_close_to_tell": 4}, "mean_difference": 0.169, "mean_absolute_difference_as_percent_of_the_mean_size": 33.1, "mean_absolute_difference_in_changes_between_members_as_percent_of_their_mean_size": 33.8}}}]}